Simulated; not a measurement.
{"property": "adsorption energy", "adsorbate": "C6H6", "adsorbate_name": "benzene", "adsorbate_formula": "C6H6", "surface": "Ir(111), with a quarter layer of O in fcc hollows (2×2)", "series": ["Adsorption of substituted benzenes on Ir(111), with a quarter layer of O in fcc hollows (2×2), changing the substituent", "Adsorption of aromatic rings on Ir(111), with a quarter layer of O in fcc hollows (2×2), changing the ring", "Adsorption of C6H6 on metals with adsorbed O, changing the metal, with its usual cover of O"], "definition": "The energy of the slab with one adsorbate, less those of the relaxed clean slab and the free adsorbate, so that a negative one means binding. It has no zero-point, thermal or spin–orbit term.", "method": "Plane-wave PAW DFT, with a dipole correction and Gaussian smearing of 0.2 eV, extrapolated to none. r²SCAN+rVV10 relaxed the slabs at a cutoff of 570 eV with a shifted 2×2 mesh, and their energies are single points with a shifted 3×3 mesh. rev-vdW-DF2 and vdW-DF2 each relaxed the lowest structure and its references again, with no search of its own (so a looser form may be lower in it) and with the slab scaled to its own lattice, at 510 eV (570 for vdW-DF2). The free adsorbate is in a box, at Γ with 0.01 eV of smearing, relaxed from a conformer that the learned potential OrbMol chose. The DFT code's cutoffs are the middle of a smooth edge, and its single points have its search for lower electronic states. The slab's runs have no spin.", "slab": "The slab was cut from the bulk crystal, with 4 atomic layers. The lowest 2 are held at the bulk's places. Its cell has 64 Ir and 4 O, and one adsorbate on one side, which is 0.98 per nm².", "search": "The learned potential PET-MAD with D3 and another learned potential proposed poses from 240 starts and 64 further moves. DFT took a few steps in 10 trials, and went on to relax 3. The search was for the whole molecule, and didn't look for its reactions, whose products may lie much lower. Starts were put in contact, so a barrier may lie between the gas and a structure here.", "known_errors": "This sort of face wasn't checked against measurements. On others r²SCAN+rVV10 mostly bound small adsorbates too strongly, with mean errors of 23% for atoms, radicals and CO on bare metals, 31% for other molecules there and 41% on bare conducting compounds. Against the RPA on its own structures, on Cu, Ru, Mo and TiN, r²SCAN+rVV10 bound molecules more strongly by 0.42 eV on average (44%, in 38 cases), and atoms and radicals by 0.45 eV (12%, in 17). rev-vdW-DF2 did so by 21% and 13%. In 70 random cases, two searches that were at least as thorough as this one differed by over 0.05 eV in five (by up to 1.2 eV, or about 50%), and in a sixth only one of them found a minimum with the molecule whole. So a lower structure is missed in a few per cent or more. In 25 cases, 1.3 to 2 times the area moved the energy by 0.02 eV on average (1%), and 0.19 at most. On ten metallic faces two more held layers moved CO's and O's energies by 0.06 eV on average (2%), and by 0.13 at most. ", "adsorption_energy_eV": {"r²SCAN+rVV10": -1.77, "rev-vdW-DF2": -1.48, "vdW-DF2": 0.51}, "agreement": "The functionals disagree on the sign, which is negative only in r²SCAN+rVV10 and rev-vdW-DF2. They span 2.28 eV, or 129% of r²SCAN+rVV10's value.", "in_r²SCAN+rVV10": {"geometry": {"about": "A bond here is a distance within 0.4 Å of the sum of two covalent radii, or 0.3 Å with H.", "binding": "5 of its C are each bonded to 1 Ir of the surface; 1 of its C is bonded to 1 O of the surface. Within the slab 2 Ir–O bonds opened.", "bonds_to_the_surface": {"adsorbate C (which had bonds to 2 C and 1 H) to surface Ir": {"ang": [2.14], "bond_index_ICOBI": [0.52]}, "adsorbate C (which had bonds to 2 C and 1 H) to surface O (which had bonds to 3 Ir)": {"ang": [1.4], "bond_index_ICOBI": [0.98]}, "adsorbate C (which had bonds to 2 C and 1 H) to surface Ir (which had 1 O among its neighbours)": {"ang": [2.17, 2.17, 2.3, 2.3], "bond_index_ICOBI": [0.46, 0.46, 0.32, 0.32]}}, "height_of_its_lowest_C_over_the_outermost_O_ang": 0.63, "its_most_changed_bonds_free_and_adsorbed_ang": {"C–C": [[1.39, 1.514], [1.39, 1.514], [1.39, 1.467], [1.39, 1.467]], "C–H": [[1.083, 1.105], [1.083, 1.088], [1.083, 1.087], [1.083, 1.087]]}, "largest_move_in_the_slab_but_for_H_ang": {"O": 1.81}, "shortest_distance_to_its_periodic_images_ang": 6.5}, "parts_of_the_energy_eV": {"straining_the_slab": 2.44, "straining_the_adsorbate": 3.28, "joining_the_two_in_those_shapes": -7.49}, "rVV10's_term_within_the_whole_eV": -0.78, "bader_charges_e": {"net_on_the_adsorbate's_atoms": 0.55, "at_its_closest_bonds_before_and_after": {"surface Ir": [-0.06, 0.07], "surface O (which had bonds to 3 Ir)": [-0.83, -0.99], "adsorbate C (which had bonds to 2 C and 1 H)": [-0.01, -0.07], "surface Ir (which had 1 O among its neighbours)": [0.23, 0.08]}}, "dipole_of_the_free_adsorbate_debye": 0.0, "work_function_clean_and_covered_eV": [5.76, 4.72], "d_band_centre_of_the_clean_site_from_the_fermi_level_eV": {"Ir": -2.27}, "other_relaxed_structures": [{"binding": "6 of its C are each bonded to 1 Ir of the surface. Within the slab 1 Ir–O bond opened and 1 Ir–O bond formed.", "closest_bonds": ["adsorbate C (which had bonds to 2 C and 1 H) to surface Ir (which had 1 O among its neighbours), 2.16 Å", "adsorbate C (which had bonds to 2 C and 1 H) to surface Ir (which had 1 O among its neighbours), 2.17 Å"], "energy_from_the_same_zero_eV": -1.28}], "structure": {"about": "In Å, from the slab's nearest atom, with z along the outward normal.", "cell_ang": [[10.844, 0.0, 0.0], [-5.422, 9.391, 0.0], [0.0, 0.0, 29.0]], "adsorbate": ["C 2.37 -2.80 0.16", "C 3.67 -2.12 0.10", "C 3.61 -0.66 0.16", "C 2.39 0.07 0.24", "C 1.10 -0.63 0.59", "C 1.14 -2.11 0.24", "H 2.39 -3.86 0.40", "H 4.48 -2.59 0.65", "H 4.54 -0.14 0.40", "H 2.45 1.09 0.59", "H 0.94 -0.55 1.68", "H 0.28 -2.67 0.59"], "nearest_atoms_of_the_slab": ["O 0.00 0.00 0.00", "Ir 4.11 -2.38 -1.98", "Ir 1.39 -2.42 -1.89", "Ir 2.79 0.01 -1.89", "Ir 2.75 -4.77 -2.02", "Ir 5.50 0.01 -2.02", "O 6.86 -0.84 -0.71", "O 4.16 -5.52 -0.71", "Ir 0.05 -0.03 -1.99", "Ir -1.30 -2.39 -2.04", "Ir 1.42 2.32 -2.04", "Ir 4.15 2.30 -1.99", "Ir 0.08 -4.75 -1.99", "O 4.11 3.89 -0.70", "Ir 5.54 -4.71 -1.97", "Ir 6.85 -2.44 -1.97"]}}, "as_the_other_functionals_relaxed_it": {"rev-vdW-DF2": {"lattice_longer_by_percent": 0.6, "bond_from_its_C_to_Ir_ang": 2.15}, "vdW-DF2": {"lattice_longer_by_percent": 4.0, "binding": "1 of its C is bonded to 1 O of the surface; 5 of its C are each bonded to 1 Ir of the surface. Within the slab 2 Ir–O bonds opened.", "bond_from_its_C_to_O_ang": 1.43}}, "orbital_levels_from_the_vacuum_eV": {"about": "An empty level within 1.2 eV of the vacuum is left out.", "r²SCAN+rVV10": {"free_adsorbate": {"highest_filled": -6.51}}}, "runs_below": "They are those on the slab with its adsorbate, and any that ran out of memory. The references' had like inputs, and are left out with their warnings. The first steps were stopped after six on purpose, which the DFT code can call a failure.", "run_times": ["relaxations with a learned potential, and not DFT (80 atoms): 29 s on one shared H100.", "search for poses with the learned potential PET-MAD-S 1.6.0 and D3 (80 atoms): 1,382 s on 16 vCPUs (AMD EPYC).", "r²SCAN+rVV10 first steps from several poses in the DFT code, 3 runs (80 atoms): 668 to 1,691 s each on 8 vCPUs (AMD EPYC).", "r²SCAN+rVV10 relaxation, 2 runs (80 atoms): 343 to 441 s each on 8 vCPUs (AMD EPYC, Intel Xeon).", "r²SCAN+rVV10 single point, 2 runs (80 atoms): 401 to 975 s each on 8 vCPUs (AMD EPYC).", "rev-vdW-DF2 relaxation (80 atoms): 181 s on 8 vCPUs (AMD EPYC).", "rev-vdW-DF2 single point (80 atoms): 171 s on 8 vCPUs (AMD EPYC).", "vdW-DF2 relaxation (80 atoms): 334 s on 8 vCPUs (AMD EPYC).", "vdW-DF2 single point (80 atoms): 118 s on 16 vCPUs (AMD EPYC)."]}